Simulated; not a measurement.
{"material": "Hf0.5Zr0.5O2 with In on 3.12% of the cation sites and Ta on 3.12% of the cation sites, stress-free", "series": ["Hf0.5Zr0.5O2 with 1 X on cation sites and 1 Ta on cation sites, in a cell of 32 formula units, stress-free: the element X changes", "Fluorite oxides with 1 In on cation sites and 1 Ta on cation sites, in a cell of 32 formula units, stress-free: the host changes", "Hf0.5Zr0.5O2 with n In on cation sites and n Ta on cation sites, in a cell of 32 formula units, stress-free: the number n changes"], "method": "Plane-wave PAW DFT in our DFT code, with static nuclei, in a neutral periodic cell of 32 formula units, Hf15Zr15InTaO64. Structures were searched with the learned potential PET-MAD, which also proposed the steps, and relaxed on r²SCAN+rVV10's forces at the k-point (¼, ¼, ¼). Values in r²SCAN, PBEsol and LDA are each relaxed again in that functional, on its own lattice, and HSE06's are single points on the r²SCAN+rVV10 structures. Energies, gaps and charges are taken on four k-points that include Γ, after a search for lower electronic states, which also tries spin in the main method, and in the others if the gap is narrow. A gap is between the last filled and the first empty level there, a defect's included. The smooth cutoff is centred at 570 eV, or 510 eV in HSE06. The cell's edges are free and its angles held, but for the monoclinic phase's own. The polar phase's long axis is a, its polar and spacer layers alternate along b, and its polar axis is c. Space groups are those of the pure oxides. Each phase was tested for a plateau by relaxing its atoms further, towards 0.001 eV/Å, and then its cell if they moved, and any fall of over 0.5 meV per formula unit was kept. The cations are in one fixed quasi-random arrangement. Coordinations are Hoppe's effective ones, with their weighted bond lengths. The search for the tetragonal phase leans against forms in which Hf and Zr lose their eighth bond, and of two searches for a sevenfold phase, one that keeps it whole is preferred to one that half collapses. Two cells' levels are lined up by the mean electrostatic potential at their O atoms. There is no vibrational, surface or interface energy.", "known_errors": ["The checks against measurements give mean differences, for r²SCAN+rVV10 unless another method is named. Our marks were set beforehand. A value's is in brackets, and changes between compositions or stresses have to be within 50% of their size, with 80% going the right way.", "The polar phase's lattice constants, against measured ones of HfO2 with Ce, Y or Zr and of ZrO2: 0.6% off on 16 values (mark 1%). This met our marks.", "The HSE06 gap, against a film of Hf0.5Zr0.5O2: 6% too high on 1 value (mark 10%). This met our marks.", "The tetragonal phase's energy over the monoclinic's at 0 K, against the heats of that change in hot HfO2 and ZrO2: 28% too high on 2 values (mark 30%); the change is 98% off. This missed our marks.", "Whether the dopants with which one lab found a high remanent polarisation (Y, La, Sr, Ba, Nd, Sm and Er) favour polar over monoclinic HfO2, at 6.25%, more than those with a low one (Al, Ga, In, Mg, Co and Ni): 42 of 42 pairs go the right way. This met our marks. The order within either group wasn't tested.", "Which way HfO2's phases move with more Y, Sr, Ba, Mg or Ce, against experiment: 5 of 6 go the right way. This met our marks. The wrong one is Mg's.", "Other dopants weren't checked, nor the effects of vacancies or strain.", "VASP's r²SCAN+rVV10 differs by 6% on 23 energies (of 36 meV per formula unit on average).", "In undoped crystals, on 33 energies (of 47 meV per formula unit on average), the differences from the RPA are 6% for r²SCAN+rVV10, 33% for r²SCAN, 13% for PBEsol, 35% for LDA and 50% for HSE06.", "A doped cell's stress-free phases are searched twice, the second time harder. So a lower form may remain.", "Another quasi-random arrangement of the dopants changed 84 energies between phases by 24% on average, and 28 meV per formula unit at most."], "energy_over_the_polar_phase_meV_per_formula_unit": {"monoclinic (P2₁/c)": {"r²SCAN+rVV10": -36.2, "r²SCAN": -52.7, "PBEsol": -53.3, "LDA": -41.2, "HSE06": -62.4, "methods_agree_on_the_sign": "yes"}, "antipolar orthorhombic (Pbca)": {"r²SCAN+rVV10": -17.1, "r²SCAN": -13.0, "PBEsol": -14.2, "LDA": -16.4, "HSE06": -10.4, "methods_agree_on_the_sign": "yes"}, "tetragonal (P4₂/nmc)": {"r²SCAN+rVV10": 53.9, "r²SCAN": 55.0, "PBEsol": 50.8, "LDA": 41.6, "HSE06": 53.4, "methods_agree_on_the_sign": "yes"}, "non-polar orthorhombic (Pbcn)": {"r²SCAN+rVV10": 75.2, "r²SCAN": 33.6, "PBEsol": 72.9, "HSE06": 6.9, "methods_agree_on_the_sign": "yes among these, but there is no value in LDA"}}, "lowest_of_these": {"r²SCAN+rVV10": "monoclinic", "r²SCAN": "monoclinic", "PBEsol": "monoclinic", "LDA": "monoclinic", "HSE06": "monoclinic"}, "r²SCAN+rVV10_over_the_polar_phase_in_two_other_quasi_random_arrangements_searched_once_meV_per_formula_unit": [{"monoclinic": -36.2, "antipolar": -17.4, "tetragonal": 52.3, "Pbcn": 74.9}, {"monoclinic": -36.4, "antipolar": -15.8, "tetragonal": 53.2, "Pbcn": 75.6}], "changes": {"from": "Hf0.5Zr0.5O2, stress-free", "the monoclinic (P2₁/c) phase's energy over the polar phase's, in meV per formula unit": {"r²SCAN+rVV10": 2.7, "r²SCAN": 3.0, "PBEsol": 3.1, "LDA": 3.0, "HSE06": 3.2, "methods_agree_on_the_sign": "yes"}, "the antipolar orthorhombic (Pbca) phase's energy over the polar phase's, in meV per formula unit": {"r²SCAN+rVV10": -0.3, "r²SCAN": 0.0, "PBEsol": -0.2, "LDA": -0.5, "HSE06": 0.1, "methods_agree_on_the_sign": "too close to tell"}, "the tetragonal (P4₂/nmc) phase's energy over the polar phase's, in meV per formula unit": {"r²SCAN+rVV10": 0.0, "r²SCAN": -1.4, "PBEsol": 0.3, "LDA": 2.4, "HSE06": -0.8, "methods_agree_on_the_sign": "too close to tell"}, "the non-polar orthorhombic (Pbcn) phase's energy over the polar phase's, in meV per formula unit": {"r²SCAN+rVV10": -13.1, "r²SCAN": -12.9, "PBEsol": -12.6, "HSE06": -12.6, "methods_agree_on_the_sign": "yes among these, but there is no value in LDA"}, "the polar phase's gap, in eV": {"r²SCAN+rVV10": -0.38, "r²SCAN": -0.37, "PBEsol": -0.34, "LDA": -0.36, "HSE06": -0.38, "methods_agree_on_the_sign": "yes"}, "the polar phase's last filled and first empty levels, in eV": {"HSE06": [0.02, -0.36]}}, "phases": {"polar orthorhombic (Pca2₁)": {"search": "PET-MAD relaxed 51 starts, of which 51 kept this phase, and r²SCAN+rVV10 refined 2.", "r²SCAN+rVV10": {"a_b_c_A": [5.25, 5.037, 5.063], "volume_per_cation_site_A3": 33.47, "by_element": {"In": {"coordination": 6.6, "bond_A": 2.198, "bader_charge_e": 2.04}, "Hf": {"coordination": 6.8, "bond_A": 2.132, "bader_charge_e": 2.73}, "Zr": {"coordination": 6.7, "bond_A": 2.144, "bader_charge_e": 2.69}, "Ta": {"coordination": 6.6, "bond_A": 2.046, "bader_charge_e": 3.04}, "O": {"coordination": 3.4, "bond_A": 2.135, "bader_charge_e": -1.35}}, "mean_anion_shifts_from_fluorite_A": {"tetragonal_along_a": 0.355, "polar_along_c": 0.286, "antipolar_along_c": 0.285}, "rms_shift_from_the_pure_phase_A": 0.04}, "r²SCAN": {"a_b_c_A": [5.267, 5.048, 5.079]}, "PBEsol": {"a_b_c_A": [5.243, 5.032, 5.057]}, "LDA": {"a_b_c_A": [5.197, 4.995, 5.014]}, "gap_eV": {"r²SCAN+rVV10": 4.2, "r²SCAN": 4.21, "PBEsol": 3.69, "LDA": 3.69, "HSE06": 5.34}}, "monoclinic (P2₁/c)": {"search": "PET-MAD relaxed 51 starts, of which 51 kept this phase, and r²SCAN+rVV10 refined 2.", "r²SCAN+rVV10": {"a_b_c_A": [5.271, 5.106, 5.205], "angles_deg": [90.0, 90.0, 99.1], "volume_per_cation_site_A3": 34.58, "by_element": {"In": {"coordination": 6.6, "bond_A": 2.193, "bader_charge_e": 2.04}, "Hf": {"coordination": 6.7, "bond_A": 2.128, "bader_charge_e": 2.72}, "Zr": {"coordination": 6.7, "bond_A": 2.139, "bader_charge_e": 2.68}, "Ta": {"coordination": 6.6, "bond_A": 2.044, "bader_charge_e": 3.04}, "O": {"coordination": 3.4, "bond_A": 2.132, "bader_charge_e": -1.35}}}, "r²SCAN": {"a_b_c_A": [5.31, 5.131, 5.2], "angles_deg": [90.0, 90.0, 99.3]}, "PBEsol": {"a_b_c_A": [5.282, 5.11, 5.192], "angles_deg": [90.0, 90.0, 99.5]}, "LDA": {"a_b_c_A": [5.226, 5.064, 5.158], "angles_deg": [90.0, 90.0, 99.4]}, "gap_eV": {"r²SCAN+rVV10": 4.11, "r²SCAN": 4.08, "PBEsol": 3.55, "LDA": 3.57, "HSE06": 5.21}, "last_filled_and_first_empty_levels'_shifts_from_the_polar_phase_eV": {"HSE06": [0.02, -0.11]}}, "antipolar orthorhombic (Pbca)": {"search": "PET-MAD relaxed 51 starts, of which 51 kept this phase, and r²SCAN+rVV10 refined 2.", "r²SCAN+rVV10": {"a_b_c_A": [5.236, 5.01, 5.065], "volume_per_cation_site_A3": 33.22, "by_element": {"In": {"coordination": 6.8, "bond_A": 2.205, "bader_charge_e": 2.04}, "Hf": {"coordination": 6.8, "bond_A": 2.135, "bader_charge_e": 2.73}, "Zr": {"coordination": 6.8, "bond_A": 2.147, "bader_charge_e": 2.69}, "Ta": {"coordination": 6.7, "bond_A": 2.05, "bader_charge_e": 3.04}, "O": {"coordination": 3.4, "bond_A": 2.137, "bader_charge_e": -1.35}}}, "r²SCAN": {"a_b_c_A": [5.246, 5.023, 5.08]}, "PBEsol": {"a_b_c_A": [5.231, 5.005, 5.059]}, "LDA": {"a_b_c_A": [5.191, 4.966, 5.016]}, "gap_eV": {"r²SCAN+rVV10": 4.22, "r²SCAN": 4.21, "PBEsol": 3.7, "LDA": 3.7, "HSE06": 5.35}, "last_filled_and_first_empty_levels'_shifts_from_the_polar_phase_eV": {"HSE06": [-0.12, -0.11]}}, "tetragonal (P4₂/nmc)": {"search": "PET-MAD relaxed 59 starts, of which 59 kept this phase, and r²SCAN+rVV10 refined 6.", "r²SCAN+rVV10": {"a_b_c_A": [5.2, 5.065, 5.064], "volume_per_cation_site_A3": 33.34, "by_element": {"In": {"coordination": 6.0, "bond_A": 2.175, "bader_charge_e": 2.03}, "Hf": {"coordination": 6.5, "bond_A": 2.135, "bader_charge_e": 2.74}, "Zr": {"coordination": 6.6, "bond_A": 2.152, "bader_charge_e": 2.7}, "Ta": {"coordination": 5.0, "bond_A": 1.969, "bader_charge_e": 3.02}, "O": {"coordination": 3.2, "bond_A": 2.137, "bader_charge_e": -1.35}}, "rms_shift_from_the_pure_phase_A": 0.09, "share_of_Hf_and_Zr_with_eight_bonds_of_those_that_vacancies_allow": 1}, "r²SCAN": {"a_b_c_A": [5.225, 5.077, 5.076]}, "PBEsol": {"a_b_c_A": [5.186, 5.059, 5.058]}, "LDA": {"a_b_c_A": [5.119, 5.018, 5.017]}, "gap_eV": {"r²SCAN+rVV10": 4.44, "r²SCAN": 4.44, "PBEsol": 3.94, "LDA": 3.92, "HSE06": 5.59}, "last_filled_and_first_empty_levels'_shifts_from_the_polar_phase_eV": {"HSE06": [-0.15, 0.11]}}, "non-polar orthorhombic (Pbcn)": {"search": "PET-MAD relaxed 51 starts, of which 51 kept this phase, and r²SCAN+rVV10 refined 2.", "r²SCAN+rVV10": {"a_b_c_A": [5.693, 4.945, 5.203], "volume_per_cation_site_A3": 36.63, "by_element": {"In": {"coordination": 5.9, "bond_A": 2.152, "bader_charge_e": 2.03}, "Hf": {"coordination": 5.8, "bond_A": 2.08, "bader_charge_e": 2.74}, "Zr": {"coordination": 5.8, "bond_A": 2.096, "bader_charge_e": 2.71}, "Ta": {"coordination": 5.8, "bond_A": 1.987, "bader_charge_e": 3.06}, "O": {"coordination": 2.9, "bond_A": 2.085, "bader_charge_e": -1.35}}}, "r²SCAN": {"a_b_c_A": [5.735, 4.94, 5.227]}, "PBEsol": {"a_b_c_A": [5.7, 4.938, 5.199]}, "gap_eV": {"r²SCAN+rVV10": 4.75, "r²SCAN": 4.74, "PBEsol": 4.24, "HSE06": 5.89}, "last_filled_and_first_empty_levels'_shifts_from_the_polar_phase_eV": {"HSE06": [-0.37, 0.18]}}}, "r²SCAN+rVV10_structure_of_the_polar_phase": {"cell_A": [[10.5, 0.0, 0.0], [0.0, 10.074, 0.0], [0.0, 0.0, 10.126]], "fractional_positions": {"In": "0.0150 0.0061 0.0027", "Hf": "0.0170 0.0093 0.4989; 0.9844 0.2387 0.7498; 0.0155 0.5089 0.5011; 0.9826 0.7425 0.2525; 0.2665 0.2416 0.4998; 0.2658 0.7414 0.5009; 0.4857 0.2423 0.2523; 0.4841 0.2408 0.7502; 0.5164 0.5084 0.9998; 0.5170 0.5066 0.5013; 0.4836 0.7408 0.2490; 0.7343 0.0102 0.7506; 0.7660 0.2405 0.9992; 0.7674 0.2409 0.5007; 0.7667 0.7425 0.9996", "Zr": "0.9845 0.2405 0.2496; 0.0141 0.5086 0.9996; 0.9834 0.7440 0.7514; 0.2340 0.0090 0.2498; 0.2329 0.0089 0.7487; 0.2635 0.2401 0.9966; 0.2345 0.5080 0.7501; 0.2660 0.7430 0.9982; 0.5152 0.0095 0.0004; 0.5158 0.0080 0.4992; 0.4858 0.7411 0.7492; 0.7353 0.0095 0.2479; 0.7338 0.5090 0.2500; 0.7352 0.5072 0.7503; 0.7652 0.7423 0.5008", "Ta": "0.2328 0.5098 0.2497", "O": "0.1348 0.1501 0.1288; 0.1178 0.1459 0.3770; 0.1325 0.1457 0.6232; 0.1202 0.1497 0.8722; 0.0702 0.4165 0.1887; 0.1870 0.4133 0.4240; 0.0666 0.4088 0.6782; 0.1840 0.4122 0.9334; 0.1393 0.6405 0.1302; 0.1175 0.6426 0.3738; 0.1346 0.6437 0.6241; 0.1159 0.6436 0.8765; 0.0689 0.9075 0.1901; 0.1858 0.9113 0.4346; 0.0649 0.9114 0.6781; 0.1865 0.9084 0.9265; 0.3835 0.1131 0.1262; 0.3670 0.1072 0.3755; 0.3835 0.1075 0.6243; 0.3680 0.1052 0.8743; 0.3134 0.3508 0.1887; 0.4346 0.3391 0.4328; 0.3156 0.3390 0.6801; 0.4326 0.3410 0.9303; 0.3801 0.6000 0.1284; 0.3604 0.6019 0.3712; 0.3842 0.6050 0.6223; 0.3681 0.6051 0.8754; 0.3192 0.8406 0.1792; 0.4343 0.8361 0.4300; 0.3163 0.8384 0.6794; 0.4356 0.8385 0.9317; 0.6327 0.1474 0.1255; 0.6172 0.1467 0.3751; 0.6341 0.1454 0.6255; 0.6153 0.1457 0.8752; 0.5650 0.4100 0.1806; 0.6839 0.4097 0.4319; 0.5651 0.4097 0.6807; 0.6823 0.4099 0.9323; 0.6310 0.6457 0.1254; 0.6129 0.6433 0.3757; 0.6338 0.6427 0.6253; 0.6173 0.6446 0.8764; 0.5653 0.9111 0.1831; 0.6845 0.9118 0.4316; 0.5655 0.9116 0.6813; 0.6839 0.9120 0.9317; 0.8802 0.1077 0.1247; 0.8680 0.1064 0.3751; 0.8839 0.1042 0.6235; 0.8615 0.1118 0.8703; 0.8187 0.3427 0.1786; 0.9344 0.3405 0.4323; 0.8167 0.3387 0.6798; 0.9346 0.3402 0.9304; 0.8845 0.6079 0.1258; 0.8666 0.6052 0.3765; 0.8848 0.6054 0.6255; 0.8654 0.6038 0.8763; 0.8154 0.8383 0.1819; 0.9348 0.8393 0.4313; 0.8142 0.8403 0.6811; 0.9302 0.8349 0.9295"}}, "notes_on_the_results": {"doubts": ["In LDA, the Pbcn phase relaxed to a structure nearer to the polar phase. It ended 0.04 Å rms from the pure polar phase, with 0 atoms over 0.7 Å from its sites, and 1% of the way to the monoclinic phase."]}, "run_times": ["one phase's search with PET-MAD, and its r²SCAN+rVV10 relaxations in our DFT code, 20 runs (96 atoms): 102 to 620 s each on 8 vCPUs (AMD EPYC, Intel Xeon).", "tighter r²SCAN+rVV10 relaxations of the phases in our DFT code, 15 runs (96 atoms): 53 to 219 s each on 8 vCPUs (AMD EPYC, Intel Xeon).", "r²SCAN+rVV10 single points in our DFT code, with a search for lower electronic states and Bader charges (96 atoms): 2,604 s on 16 vCPUs (Intel Xeon).", "the phases, bands and saddle relaxed again in r²SCAN, in our DFT code, with steps from PET-MAD (96 atoms): 2,551 s on 8 vCPUs (Intel Xeon).", "tighter r²SCAN relaxations of the phases in our DFT code (96 atoms): 322 s on 8 vCPUs (Intel Xeon).", "r²SCAN single points in our DFT code, with a search for lower electronic states (96 atoms): 1,094 s on 16 vCPUs (Intel Xeon Platinum 8259CL).", "the phases, bands and saddle relaxed again in PBEsol, in our DFT code, with steps from PET-MAD (96 atoms): 1,223 s on 8 vCPUs (Intel Xeon).", "tighter PBEsol relaxations of the phases in our DFT code (96 atoms): 462 s on 8 vCPUs (Intel Xeon).", "PBEsol single points in our DFT code, with a search for lower electronic states (96 atoms): 165 s on 16 vCPUs (Intel Xeon 6975P-C).", "the phases, bands and saddle relaxed again in LDA, in our DFT code, with steps from PET-MAD (96 atoms): 2,104 s on 8 vCPUs (Intel Xeon).", "tighter LDA relaxations of the phases in our DFT code (96 atoms): 155 s on 8 vCPUs (AMD EPYC).", "LDA single points in our DFT code, with a search for lower electronic states (96 atoms): 520 s on 16 vCPUs (Intel Xeon).", "HSE06 single points in our DFT code, with a search for lower electronic states, 2 runs (96 atoms): 82 to 83 s each on one H100.", "r²SCAN+rVV10 single points in our DFT code, with a search for lower electronic states, 2 runs (96 atoms): 125 to 251 s each on 16 vCPUs (AMD EPYC).", "r²SCAN+rVV10 single points in our DFT code, with a search for lower electronic states (96 atoms): 160 s on 8 vCPUs (AMD EPYC)."]}